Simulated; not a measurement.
{"layers_of": "O", "formula": "O", "series": "Only the coverage changes.", "face": "ZrSi₂(021)", "about": "Part of a network of reactions for the thermal atomic layer deposition of ZrSi2 on itself. The slab was cut from the crystal at rev-vdW-DF2's lattice (a = 3.698, b = 14.789, c = 3.674 Å), and is 8.9 Å thick, with its lowest 56% of atoms held and Si outermost. In rev-vdW-DF2 it had the lowest surface energy, by only 2.8%, of 36 endings of 9 low-index faces that aren't polar, each in its smallest cell, at chemical potentials midway between those of the film's equilibria with its two neighbouring solids. In rev-vdW-DF2's tests of this slab with Cl, CO and an adatom, a finer k-mesh than the energies' moved an energy of adsorption by up to 0.02 eV (1.3%), a wider cell (where the site was the same) by 0.03 eV (2.3%), and more held layers by 0.10 eV (7.1%), where the percentages are of those energies' mean size. By rev-vdW-DF2's static energies this ending would take up more Si even at the film's Si-poor limit, so a lone fragment here binds to a face that would probably be partly covered.", "method": "Plane-wave PAW DFT in our DFT code. rev-vdW-DF2 made the structures and vibrations, from starts that learned potentials proposed, and r²SCAN+rVV10, optB88-vdW and RPBE are single points on those structures. optB88-vdW is close kin to rev-vdW-DF2, so their agreement shows little. RPBE has no dispersion, so it binds large fragments too weakly, to the slab and to each other. A star marks what is adsorbed. Energies are electronic, with no zero-point energy unless they say so. PET-MAD ran with D3 dispersion. The slab is Zr18Si36, with its lowest 30 atoms held, in a cell of 0.92 nm² by 25 Å, with a dipole correction. Its k-mesh is 2×2 shifted for structures and 3×3 for energies, which are extrapolated from a Gaussian smearing of 0.2 eV. Each energy had a search for lower electronic states. rev-vdW-DF2's also tested for a magnet, and the other methods have spin only where it found one. Each layer is the lowest that was found with every copy whole and touching the slab, and with no atom of the slab over about 1.8 Å from its site. It has to repeat with the cell, so an order that doesn't fit is missed. Copies may not come within bonding distance, of about 1.25 single bonds, except by metal, Si or B atoms, or as bare P. Nothing here tests a layer against breaking up, or against a compound of the film.", "known_errors": ["Against 9 binding energies of H, O and small molecules on Ru, Rh and Ir, derived from measurements, the mean absolute error was 0.33 eV (29% of the mean size) in rev-vdW-DF2, 0.49 (43%) in r²SCAN+rVV10, 0.33 (29%) in optB88-vdW and 0.29 (25%) in RPBE. In rev-vdW-DF2, all of them were too strong. RPBE's error is mostly that of NH₃ and two alkanes, which it binds too weakly or not at all. In rev-vdW-DF2, 7 differences between them of over 0.2 eV (0.61 on average) were 25% off, and 100% had the right sign. So rev-vdW-DF2 missed our pass mark (0.2 eV and 25%, with differences under 50% off and 85% right in sign). Trends between faces are barely tested. No measured case had a halogen, a precursor or a large ligand, or was on Mo or a compound.", "Against the 7 densest layers seen in vacuum on Ru and Rh, the mean absolute error was 0.10 of a layer (17% of the mean size) in rev-vdW-DF2, 0.14 (23%) in r²SCAN+rVV10, 0.10 (17%) in optB88-vdW and 0.08 (14%) in RPBE. Ours end where one more molecule binds by under 30 kT, partly at assumed temperatures, and Cl's and Br's were 56% and 31% too dense in rev-vdW-DF2, though slow sticking may limit the measured ones. Against 2 measured falls of binding with coverage on Ru, the mean absolute error was 0.18 eV (41% of the mean size) in rev-vdW-DF2, 0.15 (34%) in r²SCAN+rVV10, 0.18 (40%) in optB88-vdW and 0.07 (16%) in RPBE. So rev-vdW-DF2 met our pass mark (20% in the layers, and 0.2 eV and 50% in the falls). No measured case was of a large ligand, or on Mo or a compound.", "For 42 random fragments and faces, a search twice as long from another seed differed by 0.010 eV a copy on average over 216 counts (4% of their mean change with coverage), and 0.24 at worst, where no atom of the slab had moved by over 0.8 Å. Where one had, it was 0.037 eV a copy on average over 69 counts (11% of their mean change with coverage), and 0.23 at worst.", "In 54 random cases with no spin in the narrower cells, VASP's r²SCAN+rVV10 gave the changes in a copy's mean energy with coverage within 0.011 eV of this program's on average (2.4% of their mean size), and 0.05 eV at worst."], "search": "At each count the learned potential PET-MAD began 64 to 128 relaxations, of ordered and random arrangements and of changes to the lowest. Another learned potential also ranked the lowest, with short anneals. DFT relaxed up to 4 of each count, and a lower one may exist.", "reaction": "½ O2(g) → O*", "how_to_read": "A further copy's energy is the mean for those added since the row before. Structures have z from the clean slab's highest atom. Only the last listed copy vibrates, with everything else still, and it needn't be a typical one.", "clean_face_in_rev-vdW-DF2": {"sides_Å": [[9.95, 0.0], [-3.76, 9.21]], "repeats_of_its_smallest_cell": 3, "work_function_eV": 4.95, "highest_atoms_Å": "Si 7.22 1.83 -2.34; Si -0.66 4.90 -2.34; Si 1.40 7.97 -2.34; Si 4.32 6.01 -1.93; Si -3.57 9.08 -1.93; Si 2.26 2.94 -1.93; Zr 6.62 4.46 -1.29; Zr -1.27 7.53 -1.29; Zr 4.56 1.40 -1.29; Zr -0.40 2.49 -1.06; Zr 1.67 5.56 -1.06; Zr 3.73 8.63 -1.06; Si 3.88 4.08 -0.41; Si 5.93 7.15 -0.41; Si 1.81 1.01 -0.41; Si 7.02 1.96 0.00; Si -0.86 5.03 0.00; Si 1.20 8.10 0.00"}, "layers": [{"copies": 1, "per_nm²": 1.1, "each_further_copy_eV": {"rev-vdW-DF2": -3.94, "r²SCAN+rVV10": -3.96, "optB88-vdW": -4.03, "RPBE": -3.43, "range": "0.60 eV, 16% of their mean size (0.09 eV without RPBE)", "signs": "agree"}, "in_rev-vdW-DF2": {"copies_by_their_bonds": {"O to 1 Si and 2 Zr": 1}, "bonds_to_the_slab_Å": {"O–Si": "1.71", "O–Zr": "2.24"}, "mean_bader_charge_e": -1.45, "work_function_eV": 4.96, "largest_move_of_a_slab_atom_Å": 0.27, "the_last_copy's_wavenumbers_cm-1": "303 334 580", "structure_Å": "O 8.22 1.16 0.37"}}, {"copies": 4, "per_nm²": 4.4, "each_further_copy_eV": {"rev-vdW-DF2": -3.77, "r²SCAN+rVV10": -3.82, "optB88-vdW": -3.87, "RPBE": -3.26, "range": "0.61 eV, 17% of their mean size (0.10 eV without RPBE)", "signs": "agree"}, "mean_of_all_copies_eV": {"rev-vdW-DF2": -3.81, "r²SCAN+rVV10": -3.85, "optB88-vdW": -3.91, "RPBE": -3.3}, "in_rev-vdW-DF2": {"copies_by_their_bonds": {"O to 1 Si and 2 Zr": 3, "O to 2 Si and 2 Zr": 1}, "bonds_to_the_slab_Å": {"O–Si": "1.67 to 1.81", "O–Zr": "2.28 to 2.70"}, "to_the_nearest_other_copy_Å": "2.65 to 3.72", "mean_bader_charge_e": -1.5, "work_function_eV": 4.9, "largest_move_of_a_slab_atom_Å": 0.38, "the_last_copy_is_bonded": "O to 1 Si and 2 Zr", "the_last_copy's_wavenumbers_cm-1": "293 304 630", "structure_Å": "O 0.34 4.26 0.41; O -0.24 6.84 0.42; O 8.24 1.14 0.41; O 2.37 7.28 0.41"}}, {"copies": 6, "per_nm²": 6.6, "mean_of_all_copies_eV": {"rev-vdW-DF2": -3.75, "r²SCAN+rVV10": -3.83, "optB88-vdW": -3.87, "RPBE": -3.24}, "in_rev-vdW-DF2": {"copies_by_their_bonds": {"O to 1 Si and 2 Zr": 4, "O to 1 Si and 1 Zr": 1, "O to 2 Si and 2 Zr": 1}, "bonds_to_the_slab_Å": {"O–Si": "1.59 to 1.84", "O–Zr": "2.18 to 2.52"}, "to_the_nearest_other_copy_Å": "2.56 to 2.83", "copies_under_a_slab_atom": 2, "mean_bader_charge_e": -1.52, "work_function_eV": 4.93, "largest_move_of_a_slab_atom_Å": 1.37, "the_last_copy_is_bonded": "O to 1 Si and 2 Zr", "the_last_copy's_wavenumbers_cm-1": "267 339 651", "structure_Å": "O 6.64 3.40 0.82; O 0.38 4.14 0.42; O 5.85 0.74 0.29; O -0.09 6.67 0.40; O 8.40 1.21 0.45; O 2.42 7.17 0.45"}}, {"copies": 8, "per_nm²": 8.7, "mean_of_all_copies_eV": {"rev-vdW-DF2": -3.7, "r²SCAN+rVV10": -3.79, "optB88-vdW": -3.8, "RPBE": -3.21}, "in_rev-vdW-DF2": {"copies_by_their_bonds": {"O to 1 Si and 1 Zr": 4, "O to 1 Si and 2 Zr": 3, "O to 2 Si and 1 Zr": 1}, "bonds_to_the_slab_Å": {"O–Si": "1.60 to 1.78", "O–Zr": "2.04 to 2.36"}, "to_the_nearest_other_copy_Å": "2.69 to 2.95", "copies_under_a_slab_atom": 1, "mean_bader_charge_e": -1.47, "work_function_eV": 5.51, "largest_move_of_a_slab_atom_Å": 1.13, "the_last_copy_is_bonded": "O to 1 Si and 1 Zr", "the_last_copy's_wavenumbers_cm-1": "206 401 715", "structure_Å": "O 0.28 4.34 0.42; O -0.61 6.88 0.71; O 7.49 4.80 0.74; O 6.11 0.78 0.25; O 8.50 1.99 0.73; O 2.03 7.25 0.42; O 4.93 7.76 0.52; O 3.04 4.64 0.59"}}, {"copies": 10, "per_nm²": 10.9, "mean_of_all_copies_eV": {"rev-vdW-DF2": -3.73, "r²SCAN+rVV10": -3.86, "optB88-vdW": -3.83, "RPBE": -3.27}, "in_rev-vdW-DF2": {"copies_by_their_bonds": {"O to 1 Si and 1 Zr": 4, "O to 1 Si and 2 Zr": 3, "O to 2 Si and 1 Zr": 2, "O to 2 Si": 1}, "bonds_to_the_slab_Å": {"O–Si": "1.60 to 1.75", "O–Zr": "2.03 to 2.50"}, "to_the_nearest_other_copy_Å": "2.57 to 3.03", "mean_bader_charge_e": -1.49, "work_function_eV": 5.66, "largest_move_of_a_slab_atom_Å": 1.23, "the_last_copy_is_bonded": "O to 1 Si and 2 Zr", "the_last_copy's_wavenumbers_cm-1": "323 351 595", "structure_Å": "O 3.23 4.78 0.51; O 8.30 2.21 0.96; O 1.88 7.35 0.60; O 3.70 2.09 0.63; O 5.82 3.59 0.80; O 4.88 7.79 0.53; O 6.08 0.88 0.21; O -0.39 8.93 1.59; O 1.12 1.43 0.73; O 0.33 4.43 0.53"}}, {"copies": 12, "per_nm²": 13.1, "mean_of_all_copies_eV": {"rev-vdW-DF2": -3.76, "r²SCAN+rVV10": -3.9, "optB88-vdW": -3.87, "RPBE": -3.27}, "in_rev-vdW-DF2": {"copies_by_their_bonds": {"O to 1 Si and 1 Zr": 4, "O to 1 Si and 2 Zr": 4, "O to 2 Si and 1 Zr": 2, "O to 2 Si and 2 Zr": 1, "O to 2 Si": 1}, "bonds_to_the_slab_Å": {"O–Si": "1.59 to 1.78", "O–Zr": "1.96 to 2.56"}, "to_the_nearest_other_copy_Å": "2.45 to 2.85", "mean_bader_charge_e": -1.5, "work_function_eV": 5.27, "largest_move_of_a_slab_atom_Å": 1.62, "the_last_copy_is_bonded": "O to 1 Si and 2 Zr", "the_last_copy's_wavenumbers_cm-1": "278 330 767", "structure_Å": "O 5.69 0.14 0.41; O 1.01 1.34 0.56; O 1.56 6.71 0.78; O 5.71 2.50 1.83; O 0.44 4.14 0.57; O 8.01 1.22 0.54; O 4.59 7.59 0.70; O 3.21 3.91 1.38; O 7.99 3.86 0.18; O 5.45 4.84 0.68; O 3.11 -0.65 0.70; O -3.02 6.49 -0.36"}}, {"copies": 14, "per_nm²": 15.3, "mean_of_all_copies_eV": {"rev-vdW-DF2": -3.81, "r²SCAN+rVV10": -3.97, "optB88-vdW": -3.92, "RPBE": -3.31}, "in_rev-vdW-DF2": {"copies_by_their_bonds": {"O to 1 Si and 2 Zr": 6, "O to 1 Si and 1 Zr": 4, "O to 2 Si": 3, "O to 2 Si and 1 Zr": 1}, "bonds_to_the_slab_Å": {"O–Si": "1.60 to 1.74", "O–Zr": "2.02 to 2.39"}, "to_the_nearest_other_copy_Å": "2.42 to 2.71", "copies_under_a_slab_atom": 1, "mean_bader_charge_e": -1.51, "work_function_eV": 5.46, "largest_move_of_a_slab_atom_Å": 1.5, "the_last_copy_is_bonded": "O to 2 Si", "the_last_copy's_wavenumbers_cm-1": "295 510 890", "structure_Å": "O 7.88 1.53 0.64; O 6.92 6.34 -0.17; O 1.84 6.93 0.79; O 5.52 0.30 0.07; O 0.98 1.15 0.47; O 2.82 3.97 1.18; O 4.70 3.65 -0.63; O -0.65 8.57 0.64; O 7.82 3.99 1.99; O -0.53 6.00 0.48; O 5.45 2.82 1.65; O 0.10 3.68 0.72; O 4.89 8.05 0.63; O 4.97 5.45 1.28"}}, {"copies": 16, "per_nm²": 17.5, "mean_of_all_copies_eV": {"rev-vdW-DF2": -3.81, "r²SCAN+rVV10": -3.99, "optB88-vdW": -3.92, "RPBE": -3.29}, "in_rev-vdW-DF2": {"copies_by_their_bonds": {"O to 1 Si and 2 Zr": 5, "O to 1 Si and 1 Zr": 4, "O to 2 Si and 1 Zr": 3, "O to 2 Si": 3, "O to 2 Si and 2 Zr": 1}, "bonds_to_the_slab_Å": {"O–Si": "1.57 to 2.00", "O–Zr": "2.01 to 2.60"}, "to_the_nearest_other_copy_Å": "2.35 to 2.70", "copies_under_a_slab_atom": 3, "mean_bader_charge_e": -1.52, "work_function_eV": 5.33, "largest_move_of_a_slab_atom_Å": 1.41, "the_last_copy_is_bonded": "O to 2 Si and 2 Zr", "the_last_copy's_wavenumbers_cm-1": "329 374 630", "structure_Å": "O 5.02 8.04 0.50; O -2.58 8.76 -1.04; O -0.14 3.88 0.77; O 4.56 3.64 -0.68; O -0.73 8.82 0.69; O 5.30 2.82 1.62; O 0.61 1.35 0.71; O 7.76 1.58 0.71; O 1.77 7.07 0.84; O 2.68 3.99 1.19; O 5.47 0.38 0.07; O 2.70 1.76 -0.77; O 4.82 5.45 1.26; O 7.56 4.15 1.95; O -0.60 6.17 0.55; O 6.98 6.14 -0.01"}}], "denser_layers": "With 20 copies DFT's relaxations left no such layer: one of the slab's atoms left its site (2 starts). So the last row is where the search ended, and a real layer may saturate before or after it.", "unevenness": "In rev-vdW-DF2 these counts lie above patches of a thinner and a denser layer: 6 (0.45 eV a cell), 8 (0.98 eV a cell), 10 (0.83 eV a cell), 12 (0.64 eV a cell). Either the copies gather into islands, or the denser layer rebuilds the face, or the cell or the search missed a lower arrangement.", "whether_the_methods_agree_on_further_copies": {"margin_eV": 0.05, "on_each_member's_sign": {"agree": 2, "disagree": 0}, "on_each_pair's_order": {"agree": 1, "disagree": 0}}, "doubts": ["Some of these results are doubtful; see the notes after them."], "notes_on_the_results": {"doubts": ["With 6, 8, 10, 12, 14, 16 in the cell, atoms of the slab move by up to 1.6 Å, which the listed structures don't show. So those energies include a lifting of atoms or a rebuilding of the face, which wasn't searched for itself. They can lie several eV a cell above the lowest, so no further copy's energy is listed between such a row and the next."]}, "run_times": ["a search for a fragment's layers with the learned potential PET-MAD (75 atoms): 2,229 s on 16 vCPUs (AMD EPYC).", "anneals by molecular dynamics, and relaxations with a learned potential, and not DFT, 9 runs (55 to 74 atoms): 23 to 95 s each on one shared H100.", "relaxations with a learned potential, and not DFT, 9 runs (55 to 74 atoms): 1 to 5 s each on one shared H100.", "rev-vdW-DF2 relaxation of a slab in our DFT code, 34 runs (54 to 74 atoms): 18 to 518 s each on 16 vCPUs (AMD EPYC, Intel Xeon).", "rev-vdW-DF2 single point on a slab in our DFT code, with a search for lower electronic states, 10 runs (54 to 70 atoms): 11 to 679 s each on 16 vCPUs (AMD EPYC, Intel Xeon).", "r²SCAN+rVV10 single point on a slab in our DFT code, with a search for lower electronic states, 9 runs (54 to 70 atoms): 65 to 151 s each on 16 vCPUs (AMD EPYC, Intel Xeon).", "optB88-vdW single point on a slab in our DFT code, with a search for lower electronic states, 9 runs (54 to 70 atoms): 20 to 50 s each on 16 vCPUs (AMD EPYC, Intel Xeon).", "RPBE single point on a slab in our DFT code, with a search for lower electronic states, 9 runs (54 to 70 atoms): 11 to 69 s each on 16 vCPUs (AMD EPYC, Intel Xeon).", "rev-vdW-DF2 force constants of an adsorbate by finite differences in our DFT code, 8 runs (55 to 70 atoms): 63 to 163 s each on 16 vCPUs (Intel Xeon)."]}